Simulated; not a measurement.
{"formula": "U3Fe2C5", "space_group": "I4/mmm", "property": "Bader charges", "method": {"name": "r²SCAN, with Bader's analysis of the density", "program": "our DFT code", "known_error": "In our tests on over 100 crystals, our DFT code's and VASP's mean charges of an element differed by 0.01 e in the median, and by about 0.3 e at most, in perchlorates, where our DFT code's match a calculation with all the electrons."}, "notes": ["Sites are numbered by element in the order of the structure's list, and are given only where an element's atoms differ by 0.05 e or more.", "A Bader charge is not an oxidation state: in a salt it's usually smaller, and in an alloy it also counts how the atoms share the space.", "Our own script averages the atoms' charges, and gives any maximum of the density on a bond between two like atoms of a non-metal or metalloid to those atoms.", "Electrons between the atoms, as in an electride, count as an atom's unless the density has a maximum there.", "The values leave out spin–orbit coupling.", "The remaining notes are on the crystal's structure and ground state.", "r²SCAN puts the magnetic metals Cr, Fe and Co too low in energy beside many of their compounds, so one that has been made can seem unstable, most of all where that element is among its competing phases.", "A partly filled 5f shell has several states in r²SCAN, and a calculation can end in one that is up to 0.1 eV per atom above the lowest, with another gap and another ranking of the magnetic orders. In our tests, r²SCAN's volumes for metals with moments on uranium ran from 4% too small to 7% too large. In our tests against measurement, r²SCAN bound uranium's carbides too weakly, by 0.05 to 0.3 eV per atom, and most where they have least carbon.", "DFT can miss strong correlation in the 5f bands of uranium, so the real states at the Fermi level may be quite different.", "r²SCAN can give a metal moments that are too large, or that the real one lacks, and can choose the wrong order."], "caution": "The crystal's structure or ground state is in some doubt; see the notes after the results.", "values": {"mean_charges_e": {"U": 1.84, "Fe": 0.5, "C": -1.3}, "charges_of_unlike_sites_e": {"U1": 1.94, "U2": 1.78, "C1": -1.75, "C2": -1.27, "C3": -1.11}, "mean_basin_volumes_Å3": {"U": 17.1, "Fe": 10.1, "C": 10.6}}, "structure": {"cell": {"a": 3.49, "c": 20.432}, "sites": [["U", "2a", 0, 0, 0], ["U", "4e", 0, 0, 0.3716], ["Fe", "4d", 0, 0.5, 0.25], ["C", "2b", 0, 0, 0.5], ["C", "4e", 0, 0, 0.1143], ["C", "4e", 0, 0, 0.1855]], "relaxed_in": "r²SCAN", "starting_structure": "a calculated one from the Open Quantum Materials Database"}, "ground_state": {"method": "r²SCAN", "program": "our DFT code", "energy_above_hull_meV_per_atom": 43, "magnetic_order": "ferrimagnetic", "kind_of_order_is_decided_in_this_method": false}, "notes_on_the_results": {"notes": ["The remaining notes are on the crystal's structure and ground state.", "The ground state's moments on uranium are the spins alone, without the orbital moments that spin–orbit coupling brings. The real moments on uranium, and their order, may be quite different, and in many such metals they vanish.", "The magnetic order is undecided, since the lowest states are too close to rank with confidence."]}, "run_times": {"this_property": ["Our DFT code, r²SCAN single point with Bader charges (10 atoms, 800 k-points, spin-polarised): 48 s on 16 vCPUs (AMD EPYC)."]}}